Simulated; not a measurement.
{"formula": "ZnS", "space_group": "P6_3mc", "property": "elastic stiffness", "method": {"name": "r²SCAN, from the stresses under strains of about 1% with the atoms relaxed, at 0 K", "program": "dft", "known_error": "In our tests of r²SCAN on semiconductors and insulators without moments, the bulk modulus was typically 6% from the measured one (167 crystals), and the shear modulus 4%, mostly too high (57)."}, "notes": ["The constants are the independent ones, in Voigt's notation, with x along a and y in the plane of a and b.", "The first three moduli are a polycrystal's, as Hill's means of Reuss's and Voigt's bounds, and they give the sound speeds and the Debye temperature. The hydrostatic bulk modulus is a single crystal's, in the limit of zero pressure. The minimum conductivity is Cahill's estimate of what vibrations alone would carry in the same solid fully disordered, at high temperature, and isn't the crystal's.", "An elastically stable crystal can still have unstable vibrations.", "The remaining notes are on the crystal's structure and ground state.", "The gap in r²SCAN is typically 20 to 30% too narrow, by our tests."], "structure": {"cell": {"a": 3.81, "c": 24.913}, "sites": [["Zn", "2a", 0, 0, 0], ["Zn", "2b", "1/3", "2/3", 0.1249], ["Zn", "2b", "1/3", "2/3", 0.3751], ["Zn", "2b", "1/3", "2/3", 0.75], ["S", "2a", 0, 0, 0.0937], ["S", "2b", "1/3", "2/3", 0.2186], ["S", "2b", "1/3", "2/3", 0.4688], ["S", "2b", "1/3", "2/3", 0.8438]], "relaxed_in": "r²SCAN", "starting_structure": "a measured one from the Crystallography Open Database"}, "values": {"bulk_modulus_GPa": 78.4, "shear_modulus_GPa": 35.7, "young_modulus_GPa": 93.0, "poisson_ratio": 0.3, "elastically_stable": true, "elastic_constants_GPa": {"C11": 130, "C12": 59.7, "C13": 45.1, "C33": 147, "C44": 30.7}, "density_g_per_cm3": 4.13, "hydrostatic_bulk_modulus_GPa": 78.4, "bulk_modulus_bounds_GPa": [78.4, 78.4], "shear_modulus_bounds_GPa": [35.1, 36.3], "universal_anisotropy_index": 0.17, "bulk_over_shear_modulus": 2.19, "young_moduli_along_x_y_z_GPa": [97.5, 97.5, 125], "linear_compressibilities_along_x_y_z_per_TPa": [4.29, 4.29, 4.18], "longitudinal_sound_speed_km_per_s": 5.52, "transverse_sound_speed_km_per_s": 2.94, "mean_sound_speed_km_per_s": 3.28, "debye_temperature_K": 363, "minimum_lattice_thermal_conductivity_W_per_m_K": 0.87}, "measured": ["Measured on ZnS (phase not stated): Debye temperature 325 K (high-temperature limit).", "Measured on ZnS (zincblende, F-43m): Debye temperature 339 K (calorimetric, low-temperature limit).", "Measured on ZnS (phase not stated): Debye temperature 309 K (from elastic constants).", "Measured on ZnS (sphalerite, F-43m): Poisson's ratio 0.31.", "Measured on ZnS (F-43m): Poisson's ratio 0.32 (295 K, Voigt-Reuss-Hill average of measured elastic constants).", "Measured on ZnS (phase not stated): Poisson's ratio 0.29 (FLIR grade).", "Measured on ZnS (phase not stated): Young's modulus 74.5 GPa (FLIR grade).", "Measured on ZnS (phase not stated): Young's modulus 75 GPa (single crystal).", "Measured on ZnS (phase not stated): Young's modulus 75 GPa (polycrystal, CVD).", "Measured on ZnS (zincblende, F-43m): bulk modulus 77 GPa.", "Measured on ZnS (F-43m): bulk modulus 77.1 GPa.", "Measured on ZnS (phase not stated): bulk modulus 76.9 GPa.", "Measured on ZnS (α (hexagonal), P63mc): density 4.09 g/cm³ (theoretical density).", "Measured on ZnS (phase not stated): density 4.11 g/cm³.", "Measured on ZnS (phase not stated): density 4.09 g/cm³ (298 K, CVD).", "Measured on ZnS (sphalerite, F-43m): longitudinal speed of sound 5.38 km/s.", "Measured on ZnS (β, F-43m): longitudinal speed of sound 5.51 km/s.", "Measured on ZnS (F-43m): longitudinal speed of sound 5.398 km/s (295 K, Voigt-Reuss-Hill average of measured elastic constants).", "Measured on ZnS (phase not stated): shear modulus 33 GPa (ceramic, 293 K, polycrystal average computed from measured single-crystal data).", "Measured on ZnS (sphalerite, F-43m): shear modulus 32.3 GPa.", "Measured on ZnS (sphalerite, F-43m): shear modulus 32.3 GPa (isotropic polycrystal average).", "Measured on ZnS (F-43m): transverse speed of sound 2.78 km/s (from the shear modulus and density).", "Measured on ZnS (F-43m): transverse speed of sound 2.776 km/s (295 K, Voigt-Reuss-Hill average of measured elastic constants).", "Measured on ZnS (sphalerite, F-43m): transverse speed of sound 2.56 km/s (mean value for mineral)."], "ground_state": {"method": "r²SCAN", "program": "dft", "energy_above_hull_meV_per_atom": 0, "magnetic_order": "none"}, "run_times": {"this_property": ["r²SCAN relaxation in a fixed cell for the elastic constants, 5 runs (16 atoms, 128 k-points): from 8 s (1 step) to 35 s (3 steps) on 16 vCPUs (AMD EPYC), summing to 1.8 min."]}}